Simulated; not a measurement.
{"formula": "LiNpSb2O8", "space_group": "Cmmm", "property": "band gap", "method": {"name": "HSE06, without phonons or spin–orbit coupling", "program": "dft", "known_error": "We have no test on such magnets, and in our tests on four magnetic dioxides of actinides HSE06 missed the measured gap by 0.3 eV on average."}, "notes": ["The least direct gap is taken within one spin.", "HSE06's band edges were sought on its k-mesh, at points where the ground state's bands lie at or near their edges, and where its own levels pointed to a narrower gap. So a place that symmetry doesn't fix is usually taken from those bands, and is only rough.", "Spin–orbit coupling, which is left out, splits a partly filled f shell, and may change this gap markedly.", "Coordinates of k are in the reciprocal axes of the conventional cell.", "The remaining notes are on the crystal's structure and ground state.", "A partly filled 5f shell has several states in r²SCAN, and a calculation can end in one that is up to 0.1 eV per atom above the lowest, with another gap and another ranking of the magnetic orders.", "The ground state's moments on neptunium are the spins alone, without the orbital moments that spin–orbit coupling brings. The real moments on neptunium, and their order, may be quite different, or they may vanish.", "r²SCAN puts the filled 5f levels of neptunium too high and the empty ones too low, so the real gap may be much wider than r²SCAN's, as it was by 1.5 to 2 eV in our tests of three dioxides.", "r²SCAN can choose the wrong magnetic order, or give one to a crystal that really has none."], "caution": "The crystal's structure or ground state is in some doubt; see the notes after the results.", "values": {"band_gap_eV": 2.86, "gap_type": "indirect", "valence_top_at": "zone-boundary point k = (0, 1, 0)", "conduction_bottom_at": "near k = (0.44, 0.06, 0)", "least_direct_gap_eV": 3.25, "least_direct_gap_at": "near k = (0.59, 0, 0)", "band_gap_with_spin_orbit_eV": null}, "structure": {"cell": {"a": 6.786, "b": 7.248, "c": 6.125}, "sites": [["Li", "2a", 0, 0, 0], ["Np", "2d", 0, 0, 0.5], ["Sb", "4l", 0, 0.5, 0.2426], ["O", "4i", 0, 0.319, 0], ["O", "4j", 0, 0.3219, 0.5], ["O", "8o", 0.2076, 0, 0.2556]], "relaxed_in": "r²SCAN", "starting_structure": "a calculated one from the Alexandria database"}, "ground_state": {"method": "r²SCAN", "program": "dft", "energy_above_hull_meV_per_atom": 49, "band_gap_eV": 1.03, "band_gap_with_spin_orbit_eV": 1.0, "magnetic_order": "ferromagnetic", "kind_of_order_is_decided_in_this_method": false}, "notes_on_the_results": {"notes": ["Both edges belong to the majority spin.", "HSE06 with spin–orbit coupling isn't set up here for magnets. The change that the coupling makes in r²SCAN would leave a gap of 2.82 eV, but what it does to this partly filled shell there needn't hold in HSE06.", "The remaining notes are on the crystal's structure and ground state.", "The magnetic order is undecided, since the states that were compared may fill their orbitals differently."]}, "run_times": {"this_property": ["HSE06 single point with band energies, 2 runs (12 atoms, 54 k-points, bands at 6 k-points, spin-polarised): 86 s to 1.8 min each on 16 vCPUs (Intel Xeon).", "PBEsol+U single point, 2 runs (12 atoms, 3×3×3 k-mesh, spin-polarised): 8 to 12 s each on 4 vCPUs (Intel Xeon).", "PBEsol+U search for the lowest filling of the orbitals (12 atoms, 3×3×3 k-mesh, spin-polarised, light settings): 23 s on 4 vCPUs (Intel Xeon).", "Together these used 54 vCPU-minutes."]}}